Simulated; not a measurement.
{"formula": "LaAgSb2", "space_group": "P4/nmm", "property": "phonon-limited electrical resistivity", "method": {"name": "Harmonic phonons and their coupling to the electrons by linear response in r²SCAN, without spin–orbit coupling, and then the Boltzmann equation, whose result our own script scales to the converged plasma energy", "program": "dft", "known_error": "In our tests it gave 0.35 to 1.6 times the measured resistivities of 37 compounds, and typically 0.85 times."}, "notes": ["The mesh of phonons stands for a supercell 12 Å wide. The electrons' smearing of 0.4 eV, with which the phonons were calculated, can hide a weak charge-density wave. For the sums over the Fermi surface, the phonons and their coupling were interpolated onto a much denser mesh.", "The resistivity that is given without an axis is the inverse of the conductivity's mean over directions, the mean free path is a mean too, and the plasma energy a root mean square.", "In our tests on 20 superconductors, λ in r²SCAN was typically 1.5 times the value inferred from experiment."], "structure": {"origin_choice": 2, "cell": {"a": 4.388, "c": 10.976}, "sites": [["La", "2c", 0.25, 0.25, 0.2612], ["Ag", "2a", 0.75, 0.25, 0], ["Sb", "2b", 0.75, 0.25, 0.5], ["Sb", "2c", 0.25, 0.25, 0.832]], "relaxed_in": "r²SCAN+rVV10", "starting_structure": "a calculated one from the Materials Project"}, "values": {"resistivity_300K_microohm_cm": 30, "resistivity_by_axis_300K_microohm_cm": {"a": 20, "c": 420}, "resistivity_rise_300K_percent_per_K": 0.34, "resistivity_77K_microohm_cm": 6.6, "resistivity_of_8nm_wire_along_best_of_three_axes_300K_microohm_cm": 44, "current_weighted_mean_free_path_300K_nm": 11, "drude_lifetime_300K_fs": 8.0, "electronic_thermal_conductivity_by_wiedemann_franz_300K_W_per_m_K": 25, "plasma_energy_eV": 4.5, "plasma_energy_by_axis_eV": {"a": 5.5, "c": 0.94}, "root_mean_square_fermi_speed_1e6_m_per_s": 1.04, "states_of_both_spins_at_fermi_level_per_eV_per_atom": 0.19, "electron_phonon_coupling_lambda": 0.38, "transport_electron_phonon_coupling": 0.77, "phonon_energy_below_which_half_of_the_transport_coupling_lies_meV": 8.6, "phonon_energy_below_which_half_of_the_resistivity_at_77K_lies_meV": 8.2}, "measured": ["Measured: electron–phonon coupling constant 0.34 (single crystal, by McMillan's formula, McMillan formula with onset Tc = 0.29 K).", "Measured: plasma energy 5.01 eV (single crystal, in the basal plane, 295 K, reflectivity)."], "ground_state": {"method": "r²SCAN+rVV10", "program": "dft", "energy_above_hull_meV_per_atom": 0, "magnetic_order": "none"}, "notes_on_the_results": {"notes": ["The values aren't for the structure given, but for the one to which it relaxes again in r²SCAN without dispersion forces, where its volume is 1.7% larger.", "In μΩ cm, the resistivity is 1207 times the transport coupling, λ_tr, over the square of the plasma energy in eV, times 0.99 for how fully 300 K excites the phonons, and times 0.66 for the rest: the current favours the states that scatter least, and the bands change within kT of the Fermi level. The rise with temperature and the value at 77 K are by Ziman's formula, which at 77 K lay 10 to 80% above the full Boltzmann equation in our tests.", "The wire is a square one along a, the best of three directions at right angles, whose walls scatter every electron diffusely. Wires in other directions may differ: in our two tests on cubic metals, they gave up to 7% more in NiAl, and about twice as much in ReO₃.", "The mean free path isn't scaled to the converged plasma energy, and its convergence with the mesh for the Fermi surface wasn't checked. With an eighth of the points on the mesh for the Fermi surface, the resistivity comes out 23% lower, and changes by up to 27% along single directions, and the wire's differs by 8%. That is usually mostly the coarser mesh's own error, and no error bar. The density of states on the mesh for the Fermi surface is 5% below the converged one, so λ is probably about as much too low. The figure that is given for the states at the Fermi level is the converged one, and not the mesh's. There were 2 runs, in which the phonons' mesh, the k-points and the Fermi surface's mesh stood for supercells of the following widths. At 11, 33 and 89 Å, some phonons came out imaginary between the calculated wavevectors, and λ was 0.41. The run at 12, 37 and 100 Å gave this result. Since another run had very soft or imaginary phonons, the crystal may be nearly unstable, and the result is rougher than usual. At q = (0, 0, 0.5), q = (0.5, 0, 0.5) and q = (0.5, 0.5, 0.5) in the reciprocal axes of the cell that is given, where a distortion would double the primitive cell, the phonons are merely interpolated, so an instability there could be missed. Correcting the interpolated phonons on a finer mesh of k-points moves λ by 27%, so it is rougher than usual."]}, "run_times": {"this_property": ["r²SCAN single point, 2 runs (8 atoms): 8 s (64 k-points) and 17 s (384 k-points) on 4 vCPUs (AMD EPYC).", "r²SCAN relaxation (8 atoms, 196 k-points, 5 steps): 18 s on 4 vCPUs (AMD EPYC).", "r²SCAN relaxation (8 atoms, 384 k-points, 4 steps): 11 s on 16 vCPUs (AMD EPYC).", "r²SCAN DFPT electron–phonon coupling with its ground state, Boltzmann resistivity and Eliashberg equations, 2 runs (8 atoms): 27 min (216 k-points, 8-point q-mesh, 4,096-point fine k- and q-mesh) and 30 min (243 k-points, 9-point q-mesh, 4,608-point fine k- and q-mesh) on 60 vCPUs (Intel Xeon).", "Together these used 57 vCPU-hours."]}}